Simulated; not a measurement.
{"formula": "BaPmAgTe3", "space_group": "Cmcm", "property": "relaxed structure and formation energy", "method": {"name": "r²SCAN+rVV10", "program": "our DFT code"}, "notes": ["A learned potential took the relaxation's first steps, and DFT finished it. No distortion of lower symmetry was looked for, except any that an order of spins or orbitals brings, so the crystal may be unstable against one.", "The values with spin–orbit coupling rest on a further run, with no atom moved. All the others leave it out. In our tests on six compounds, our DFT code and VASP differed by 0.01 eV per atom on average in the coupling's effect on the formation energy.", "The hull is built from a list of measured and predicted phases of these elements, in the same method. Most of those were relaxed by a learned potential and then loosely by DFT, which in a few left the potential's cell as it was.", "The density takes Pm's mass number as 145.", "A label such as Te1 counts that element's sites, in the structure's order.", "Our list of phases has no other structure of this formula, so none was compared.", "Pm is calculated as trivalent, with its 4f electrons held in the core, so their moment and levels are left out. Its PAW file is pslibrary's, regenerated with an added f projector that was set by agreement with VASP.", "Holding 4f in the core leaves false steps in formation energy from one lanthanide to the next. The energy above the hull mostly cancels these steps. A frozen 4f shell overstates the lanthanides' contraction. In our r²SCAN tests against measured cells, insulators' volumes were typically 2% too large with Pr or Nd and 1 to 2% too small with Dy to Tm, against 0.5% too large with Y, La or Lu.", "Promethium has no stable isotope, so this crystal is radioactive.", "r²SCAN+rVV10 puts Cu's and Ag's filled d levels too high, so such a compound's gap is typically 0.6 to 1.1 eV too narrow, and can close.", "With spin–orbit coupling a gap in r²SCAN+rVV10 is usually too narrow, so it needn't be nearer the real one than the gap without.", "Its values with spin–orbit coupling are our DFT code's without it, plus the changes that VASP finds in r²SCAN, since our DFT code can't add it with our PAW files that hold 4f electrons in the core."], "structure": {"cell": {"a": 4.544, "b": 15.039, "c": 11.569}, "sites": [["Ag", "4c", 0, 0.4699, 0.25], ["Ba", "4c", 0, 0.7541, 0.25], ["Pm", "4a", 0, 0, 0], ["Te", "4c", 0, 0.0812, 0.25], ["Te", "8f", 0, 0.3587, 0.0559]], "relaxed_in": "r²SCAN+rVV10", "before_relaxation": {"source": "a guess, made by putting other elements into another crystal's structure, and relaxing or resizing it with learned potentials", "space_group": "Cmcm", "cell": {"a": 4.57, "b": 15.201, "c": 11.562}, "sites": [["Ag", "4c", 0, 0.4713, 0.25], ["Ba", "4c", 0, 0.755, 0.25], ["Pm", "4a", 0, 0, 0], ["Te", "4c", 0, 0.0817, 0.25], ["Te", "8f", 0, 0.3603, 0.0561]]}}, "values": {"formation_energy_eV_per_atom": -1.509, "energy_above_hull_meV_per_atom": 0, "band_gap_eV": 0.97, "gap_is_direct": false, "least_direct_gap_eV": 1.26, "density_g_per_cm3": 6.49, "volume_Å3_per_atom": 32.94, "magnetic_order_without_4f_moments": "none", "formation_energy_with_spin_orbit_eV_per_atom": -1.496, "band_gap_with_spin_orbit_eV": 0.73, "least_direct_gap_with_spin_orbit_eV": 1.08, "dimensions_of_bonding": 3, "is_polar": false, "nearest_neighbours_Å": {"Ag–Te": 2.8, "Pm–Te": 3.14, "Ba–Te": 3.45}, "neighbours": {"Ag": "4 Te (2 at 2.80 and 2 at 2.82 Å) and 4 Pm at 3.71 Å [AgTe₄ tetrahedron]", "Ba": "8 Te (2 at 3.45, 4 at 3.56 and 2 at 3.92 Å)", "Pm": "6 Te (2 at 3.14 and 4 at 3.18 Å) and 4 Ag at 3.71 Å [PmTe₆ octahedron, angles 86 to 94°]", "Te1": "2 Ag at 2.82 Å (107° apart), 2 Pm at 3.14 Å and 2 Ba at 3.45 Å", "Te2": "1 Ag at 2.80 Å, 2 Pm at 3.18 Å and 3 Ba (2 at 3.56 and 1 at 3.92 Å)"}, "shortest_distances_of_other_pairs_Å": {"Ag–Ba": 3.96}, "lowest_mixture_of_other_formulas": [{"formula": "BaPm2Te4", "space_group": "Pnma", "share_of_atoms": 0.583, "formation_energy_eV_per_atom": -1.851, "structure_is_by_analogy": true}, {"formula": "BaAg2Te2", "space_group": "Pnma", "share_of_atoms": 0.417, "formation_energy_eV_per_atom": -0.917, "structure_is_from": "the Materials Project"}], "energy_above_that_mixture_meV_per_atom": -47}, "notes_on_the_results": {"notes": ["Through its 4 Te, Ag shares edges with 3 Ba and 4 Pm, and corners with 2 Ag (Ag–Te–Ag 107°) and 4 Ba. Through its 8 Te, Ba shares faces with 2 Ba, edges with 3 Ag, 4 Ba and 6 Pm, and corners with 4 Ag and 4 Pm. Through its 6 Te, Pm shares edges with 4 Ag, 6 Ba and 2 Pm, and corners with 4 Ba and 2 Pm (Pm–Te–Pm 134°).", "The formation energy is relative to fcc Ag, bcc Ba, double hcp Pm and trigonal Te.", "The relaxed crystal is itself among the listed phases, one built by analogy with a form of BaYAgTe₃.", "No moments survive from a start with parallel spins.", "The band gap is indirect, from Γ to the zone-boundary point k = (0, 1, 0). The least direct gap lies at the zone-boundary point k = (0, 1, 0). Here k is in the reciprocal axes of the conventional cell.", "In VASP's r²SCAN, the gap with spin–orbit coupling is 0.76 eV, against 1.00 eV without it. Its band edges weren't searched for again with spin–orbit coupling, so its gap with that may be too wide."], "on_the_method": {"known_error": "On compounds with a large volume per atom in our tests, it missed measured formation enthalpies by 0.06 eV per atom and volumes by 1.7% on average. Its competing phases and elements may have used any of our builds. Put on one zero, their energies agreed within 0.13 meV per atom in nine of ten, but about one magnetic run in fifty ended in another state."}}, "run_times": {"relaxation_and_ground_state": ["The learned potential PET-OMat, first guess at the structure, which DFT may not use (12 atoms): 10 s on 4 vCPUs (AMD EPYC).", "Our DFT code, r²SCAN+rVV10 single point, 2 runs (12 atoms): 39 s (24 k-points, spin-polarised) and 42 s (120 k-points) on 4 vCPUs (Intel Xeon).", "Our DFT code, r²SCAN+rVV10 relaxation (12 atoms, 81 k-points, 5 steps): 13 s on 16 vCPUs (Intel Xeon).", "Our DFT code, r²SCAN+rVV10 single point with band energies, 2 runs (12 atoms, 81 k-points): 8 s (bands at 16 k-points) and 15 s (bands at 82 k-points) on 16 vCPUs (Intel Xeon)."]}}